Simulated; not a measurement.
{"formula": "Ba3In2PuO9", "space_group": "P-3m1", "property": "band gap", "method": {"name": "HSE06, without phonons or spin–orbit coupling", "program": "dft", "known_error": "We have no test on such magnets, and in our tests on four magnetic dioxides of actinides HSE06 missed the measured gap by 0.3 eV on average."}, "notes": ["Whether the gap is direct is judged in the zone of the magnetic cell, which is twice as large as the crystal's primitive cell and folds its bands.", "Spin–orbit coupling, which is left out, splits a partly filled f shell, and may change this gap markedly.", "The remaining notes are on the crystal's structure and ground state.", "A partly filled 5f shell has several states in r²SCAN, and a calculation can end in one that is up to 0.1 eV per atom above the lowest, with another gap and another ranking of the magnetic orders.", "r²SCAN puts the filled 5f levels of plutonium too high and the empty ones too low, so the real gap may be much wider than r²SCAN's, as it was by 1.5 to 2 eV in our tests of three dioxides.", "r²SCAN can choose the wrong magnetic order, or give one to a crystal that really has none."], "caution": "The crystal's structure or ground state is in some doubt; see the notes after the results.", "structure": {"cell": {"a": 5.99, "c": 7.39}, "sites": [["Ba", "1a", 0, 0, 0], ["Ba", "2d", "1/3", "2/3", 0.3063], ["In", "2d", "1/3", "2/3", 0.8391], ["Pu", "1b", 0, 0, 0.5], ["O", "3e", 0.5, 0, 0], ["O", "6i", 0.1619, 0.8381, 0.6616]], "relaxed_in": "r²SCAN", "starting_structure": "a calculated one from the Alexandria database"}, "values": {"band_gap_eV": 2.35, "gap_type": "indirect", "least_direct_gap_eV": 2.43, "band_gap_with_spin_orbit_eV": null}, "ground_state": {"method": "r²SCAN", "program": "dft", "energy_above_hull_meV_per_atom": 0, "band_gap_eV": 0.88, "band_gap_with_spin_orbit_eV": 0.75, "magnetic_order": "antiferromagnetic"}, "notes_on_the_results": {"notes": ["HSE06 with spin–orbit coupling isn't set up here for magnets. The change that the coupling makes in r²SCAN would leave a gap of 2.21 eV, but what it does to this partly filled shell there needn't hold in HSE06.", "The remaining notes are on the crystal's structure and ground state.", "The ground state's moments on plutonium are the spins alone, without the orbital moments that spin–orbit coupling brings. The real moments on plutonium, and their order, may be quite different, or they may vanish."]}, "run_times": {"this_property": ["HSE06 single point with band energies, 2 runs (30 atoms, 18 k-points, bands at 7 k-points, spin-polarised): 51 to 75 min each on 16 vCPUs (Intel Xeon).", "PBEsol+U single point, 2 runs (30 atoms, 8 k-points, spin-polarised): 57 s to 1.7 min each on 4 vCPUs (Intel Xeon).", "PBEsol+U search for the lowest filling of the orbitals (30 atoms, 8 k-points, spin-polarised, light settings): 13 min on 4 vCPUs (Intel Xeon).", "Together these used 35 vCPU-hours."]}}